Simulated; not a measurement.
{"formula": "La2MgRhO6", "space_group": "P-1", "property": "phonon spectrum", "method": {"name": "harmonic phonons by finite displacements in r²SCAN", "program": "Our DFT code for the forces and phonopy 4.13 for the interpolation, with our own scripts for the force constants and sums", "known_error": "In our tests of r²SCAN, 11 of 136 crystals with a measured structure had an imaginary mode, and in 7 crystals whose lowest mode was at 20i to 73i cm⁻¹, VASP's lay within 9 cm⁻¹ of it."}, "notes": ["The force constants are from frozen waves at 8 distinct wavevectors, on a superlattice that is at least 10 Å across. The softest waves were calculated again with more k-points.", "The electrons are smeared by 0.15 eV, which weakens any anomaly that comes from the Fermi surface.", "The zone's boundary is listed only where a wave doubles the cell.", "The k-points can move a metal's low modes far: in our tests a denser mesh raised one by half in one metal, and made a large imaginary one real in another.", "The spectrum is that of this magnetic state, and weak moments that the real metal lacks could hide an instability.", "The dispersion's lines are in the reciprocal axes of the conventional cell, and run from Γ up to the wave that doubles the primitive cell. A point with * is interpolated, which is least sure for the lowest branches, and can make a real mode imaginary.", "A negative frequency is an imaginary one.", "Wavevectors q are in the reciprocal axes of the conventional cell.", "The remaining notes are on the crystal's structure and ground state.", "Without a U, r²SCAN can turn an insulating oxide or halide with moments into a metal.", "r²SCAN can give a metal moments that are too large, or that the real one lacks, and can choose the wrong order."], "caution": "Some of these results are doubtful; see the notes after them.", "structure": {"cell": {"a": 5.495, "b": 5.516, "c": 5.531, "alpha": 60.91, "beta": 61.45, "gamma": 61.6}, "sites": [["La", "2i", 0.2456, 0.2501, 0.2559], ["Mg", "1a", 0, 0, 0], ["Rh", "1h", 0.5, 0.5, 0.5], ["O", "2i", 0.1866, 0.3204, 0.7232], ["O", "2i", 0.2313, 0.8148, 0.6813], ["O", "2i", 0.3337, 0.7468, 0.1733]], "relaxed_in": "r²SCAN", "starting_structure": "a calculated one from the Alexandria database"}, "values": {"has_imaginary_modes": true, "most_imaginary_frequency_cm-1": -58, "most_imaginary_at": "q = (1/2, 0, 1/2)", "highest_frequency_cm-1": 699, "optical_frequencies_at_gamma_cm-1": [46, 87, 112, 114, 151, 161, 161, 166, 257, 282, 295, 322, 328, 356, 364, 367, 376, 389, 397, 399, 417, 487, 526, 580, 589, 621, 696], "frequencies_at_zone_boundary_cm-1": {"q = (1/2, 0, 1/2)": [-58, 70, 97, 108, 121, 130, 132, 153, 164, 188, 197, 244, 264, 299, 303, 320, 330, 336, 346, 385, 395, 424, 444, 464, 464, 541, 582, 597, 625, 661], "q = (1/2, 1/2, 1/2)": [47, 78, 84, 101, 111, 112, 156, 180, 183, 202, 204, 279, 300, 306, 311, 316, 328, 333, 362, 372, 384, 402, 415, 428, 465, 540, 556, 588, 590, 694], "q = (1/2, 0, 0)": [56, 87, 89, 106, 107, 118, 140, 140, 146, 174, 215, 250, 262, 275, 296, 324, 334, 348, 351, 363, 371, 400, 434, 477, 513, 544, 557, 577, 615, 699], "q = (0, 1/2, 0)": [73, 78, 90, 96, 108, 123, 144, 144, 164, 171, 207, 272, 278, 281, 292, 323, 334, 334, 360, 361, 374, 402, 437, 464, 508, 542, 559, 588, 607, 694], "q = (0, 0, 1/2)": [76, 80, 87, 92, 101, 122, 139, 139, 156, 172, 213, 248, 257, 273, 304, 327, 332, 350, 359, 365, 369, 391, 444, 474, 546, 546, 556, 574, 618, 699], "q = (1/2, 1/2, 0)": [76, 78, 94, 99, 110, 124, 143, 155, 163, 199, 208, 252, 270, 296, 306, 311, 315, 321, 354, 389, 390, 392, 410, 463, 479, 531, 579, 589, 631, 658], "q = (0, 1/2, 1/2)": [77, 79, 94, 102, 114, 122, 134, 158, 162, 204, 210, 261, 266, 296, 307, 307, 323, 331, 350, 378, 390, 413, 456, 472, 503, 543, 581, 607, 619, 660]}, "dispersion_cm-1": {"(ζ, 0, 0)": {"ζ = 0": [0, 0, 0, 46, 87, 112, 114, 151, 161, 161, 166, 257, 282, 295, 322, 328, 356, 364, 367, 376, 389, 397, 399, 417, 487, 526, 580, 589, 621, 696], "ζ = 1/4*": [37, 52, 82, 91, 99, 109, 129, 145, 151, 163, 176, 259, 275, 282, 309, 326, 346, 352, 367, 375, 380, 391, 416, 455, 496, 536, 566, 587, 617, 698], "ζ = 1/2": [56, 87, 89, 106, 107, 118, 140, 140, 146, 174, 215, 250, 262, 275, 296, 324, 334, 348, 351, 363, 371, 400, 434, 477, 513, 544, 557, 577, 615, 699]}, "(0, ζ, 0)": {"ζ = 0": [0, 0, 0, 46, 87, 112, 114, 151, 161, 161, 166, 257, 282, 295, 322, 328, 356, 364, 367, 376, 389, 397, 399, 417, 487, 526, 580, 589, 621, 696], "ζ = 1/4*": [48, 51, 74, 95, 103, 111, 130, 145, 159, 166, 173, 266, 276, 288, 309, 328, 340, 355, 366, 377, 379, 400, 418, 441, 489, 537, 567, 593, 615, 694], "ζ = 1/2": [73, 78, 90, 96, 108, 123, 144, 144, 164, 171, 207, 272, 278, 281, 292, 323, 334, 334, 360, 361, 374, 402, 437, 464, 508, 542, 559, 588, 607, 694]}, "(0, 0, ζ)": {"ζ = 0": [0, 0, 0, 46, 87, 112, 114, 151, 161, 161, 166, 257, 282, 295, 322, 328, 356, 364, 367, 376, 389, 397, 399, 417, 487, 526, 580, 589, 621, 696], "ζ = 1/4*": [52, 55, 89, 91, 98, 107, 125, 142, 156, 163, 172, 255, 270, 285, 315, 325, 346, 352, 364, 373, 384, 390, 420, 453, 505, 538, 579, 580, 620, 696], "ζ = 1/2": [76, 80, 87, 92, 101, 122, 139, 139, 156, 172, 213, 248, 257, 273, 304, 327, 332, 350, 359, 365, 369, 391, 444, 474, 546, 546, 556, 574, 618, 699]}}, "density_of_states": {"bin_width_cm-1": 40, "percent_of_modes": [1, 5, 13, 8, 8, 1, 6, 9, 10, 10, 3, 6, 2, 4, 6, 3, 1, 2], "percent_imaginary": 0.2}, "mean_frequency_cm-1": null, "zero_point_energy_meV_per_atom": null, "vibrational_entropy_J_per_K_mol_atoms": null, "isochoric_heat_capacity_J_per_K_mol_atoms": null}, "ground_state": {"method": "r²SCAN", "program": "our DFT code", "energy_above_hull_meV_per_atom": 9, "magnetic_order": "ferromagnetic"}, "notes_on_the_results": {"notes": ["There are imaginary modes at 1 of the 8 wavevectors that were calculated. The lowest calculated mode is 58i cm⁻¹ at q = (1/2, 0, 1/2). It has 53% of its kinetic energy on O and 47% on La. O moves furthest. So in r²SCAN the crystal would distort at 0 K, but that functional can invent such a mode in a magnetic metal. In our test it gave a stable ferromagnet (hcp Co) a mode of about 250i cm⁻¹ in two codes, where PBEsol has a real one at 266 cm⁻¹.", "The sums over the modes don't count as values, since they need every mode to be real. With every imaginary mode, which is 0.2% of all, taken as a real one of the same size, the sums over the zone give a mean frequency of 313 cm⁻¹, a zero-point energy of 58.2 meV per atom, and at 298 K an entropy of 22.4 and a heat capacity of 20.1 J/(K·mol of atoms). The lowest gap in the spectrum runs from 216 to 242 cm⁻¹.", "It's calculated as a metal, without LO–TO splitting, so if the real crystal has a gap, the top of each band of modes may be too low.", "The forces are those of its calculated ferromagnetic order at 0 K.", "The remaining notes are on the crystal's structure and ground state.", "The crystal's relaxation began in space group R-3 with 10 atoms in the primitive cell, and didn't keep that symmetry.", "The crystal lies 9 meV per atom above another structure of this formula, a measured one (COD 1521886) in space group P2_1/c.", "The ground state leaves out spin–orbit coupling, which is strong on Rh, and can change or remove the moments, and with them the order and any gap."]}, "run_times": {"this_property": ["Our DFT code, r²SCAN single point, 170 runs (spin-polarised): from 20 s (10 atoms, 8×8×8 k-mesh) to 6.8 min (20 atoms, 840 k-points) on 16 vCPUs, summing to 4.0 h.", "phonopy, phonon spectrum and thermal properties from given force constants (10 atoms): 2 s on 4 vCPUs (AMD EPYC).", "phonopy, phonon density of states from given force constants (10 atoms): 2 s on 4 vCPUs (AMD EPYC).", "phonopy, phonon dispersion from given force constants (10 atoms): 2 s on 4 vCPUs (AMD EPYC).", "Together these used 64 vCPU-hours."]}}